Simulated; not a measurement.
{"conductor": "Cu (fcc)", "boundary": "Σ7 (321)[-111] symmetric tilt boundary", "disorientation_deg": 38.2, "guest": "P", "series": ["The resistance that guests add to the Σ7 (321)[-111] symmetric tilt boundary of Cu (fcc)", "The resistance that P adds to conductors' grain boundaries"], "method": "Landauer transmission at zero bias between two semi-infinite perfect crystals, from plane-wave PAW DFT in our DFT code, in r²SCAN, PBEsol and LAK (the meta-GGA of Lebeda, Aschebrock and Kümmel), all on one structure. The junction's potential comes from a slab of 99 atoms, with about 15 Å or more of each crystal, k-points that span 38 Å or more, a Gaussian smearing of 0.1 eV and no search for lower electronic states. Each crystal's potential comes from a bulk run of its own. The plane waves fade out smoothly around 450 eV in r²SCAN, 360 eV in PBEsol and 570 eV in LAK. The conductance per area, G, is averaged over the electrons' energies at 300 K, with the atoms at rest, and is summed over 807 inequivalent k-points in r²SCAN, which the program refined. With G₁ and G₂ the perfect crystals' ballistic conductances, the specific resistance is 1/G − (1/G₁ + 1/G₂)/2, a formula that takes the arriving electrons' directions to be randomised. 1 fΩ m² is 10⁻¹⁵ Ω m². Those sizes and methods are of the cell with 4.18 guests per nm². The clean boundary has the same cutoffs, in its own repeat.", "structure_found_by": "The clean boundary is flat, ordered and at 0 K. 1,609 trials on interatomic potentials, ranked by the learned potential PET-MAD, proposed its forms. r²SCAN relaxed the best in a periodic bicrystal, whose boundaries are about 12 Å apart, and this is the lowest that ended soundly, or the simplest that ties with it. It was then set between two perfect crystals at r²SCAN's lattice, which were held at the offset of that bicrystal's grains, and r²SCAN relaxed the 18 Å between them again, in a slab with about 7 Å or more of each. At 1.05 guests per nm², a learned potential proposed the guest's sites, r²SCAN relaxed 7 of them, and the lowest sound one was taken. Each denser cell starts from that site in a smaller repeat, with no new search, so it needn't be the lowest form at its coverage, and whether it would form wasn't calculated. Every cell was relaxed as a bicrystal with guests at one of its two boundaries, whose grains could part and slide, and then between perfect crystals as the clean one was. The guests are an ordered array, and not a random one. The dilute guest had no moment over 0.1 μB, so no cell has spin.", "tests": "On 15 ordered grain boundaries in 11 conductors, 25 Å of each crystal in the slab changed the resistance by at most 0.5%. Relaxing a region about 10 Å thicker around each of those boundaries changed its resistance by at most 2%. As a second code, SIESTA with TBtrans repeated 200 of our smaller ordered boundaries in PBEsol, on the same structures and by the same formula. Of those, 95 had a guest, and 183 were drawn at random. It gave no result on 2 more. Our DFT code's whole resistance differed from SIESTA's by a median 1.3%, and by at most 20%. In seven null tests, in which the guest was the host's own atom in a shaken supercell, the resistance came within 1.5% of the clean boundary's, and our margin for a real change is twice that. Without the refined run, what the guests add in the main method moved by a median 0.2% of the clean boundary's resistance, and by at most 3%, in 51 cells of 19 cases. A null test at copper's coherent twin was then 3.6% off, so without that run the margin is 7% at a boundary that reflects under a tenth.", "lab_check": "We found no usable measurement of what a known amount of an impurity adds to a boundary's resistance. On elemental metals' clean boundaries this method missed its lab check, as in earlier studies, since real polycrystals resisted up to several times as much.", "the_dilute_site": {"about": "In r²SCAN, PBEsol and RPBE, on r²SCAN's structures, scaled to each method's lattice, at a fixed length and at 0 K. A negative energy favours the boundary over the guest's lowest site in the bulk. In 20 tests, twice the area moved such an energy by about 0.04 eV on average (3 to 6% of the mean size), and by 0.2 eV at most. The lab check above isn't of these energies.", "sort": "in place of Cu", "distance_from_the_boundary's_plane_A": 0.45, "segregation_energy_eV": {"r²SCAN": -0.9, "PBEsol": -0.85, "RPBE": -0.79}}, "by_coverage": [{"guests_per_nm2": 1.05, "guests'_spacing_along_their_rows_and_between_those_A": [9.1, 10.4], "doubts": ["Some of these results are doubtful; see the notes after them."], "results": {"r²SCAN": {"specific_resistance_fOhm_m2": 0.238, "conductance_per_fOhm_m2": 0.8993, "perfect_crystal's_ballistic_conductance_per_fOhm_m2": 1.14, "percent_of_channels_reflected": 21.4, "program's_estimate_of_the_k_sum's_error_in_the_conductance_percent": 0.7}, "PBEsol": {"specific_resistance_fOhm_m2": 0.233, "conductance_per_fOhm_m2": 0.9045, "perfect_crystal's_ballistic_conductance_per_fOhm_m2": 1.15, "percent_of_channels_reflected": 21.0, "program's_estimate_of_the_k_sum's_error_in_the_conductance_percent": 0.7}, "LAK": {"specific_resistance_fOhm_m2": 0.248, "conductance_per_fOhm_m2": 0.8899, "perfect_crystal's_ballistic_conductance_per_fOhm_m2": 1.14, "percent_of_channels_reflected": 22.0, "program's_estimate_of_the_k_sum's_error_in_the_conductance_percent": 0.7}}, "clean_boundary's_specific_resistance_fOhm_m2": {"r²SCAN": 0.157, "PBEsol": 0.155, "LAK": 0.162}, "added_resistance_fOhm_m2": {"r²SCAN": 0.082, "PBEsol": 0.077, "LAK": 0.086}, "added_as_percent_of_the_clean": {"r²SCAN": 52, "PBEsol": 50, "LAK": 53}, "agreement": "All 3 methods with a value have it raise the resistance, by 50% to 53%.", "in_r²SCAN": {"guest's_neighbours_within_1.25_times_its_shortest_bonds_A": {"Cu": [2.27, 2.29, 2.3, 2.35, 2.37, 2.38, 2.4, 2.48, 2.77]}, "widening_over_the_clean_boundary_A": -0.02, "grains'_slide_from_the_start_A": 0.01, "largest_change_in_a_distance_under_3.5_A_from_the_start_A": 0.03, "guest's_Bader_charge_e": -0.58}, "notes_on_the_results": {"doubts": ["In r²SCAN and PBEsol and LAK this cell or the clean one lacks the second, refined self-consistent run, so their difference is less sure."]}}, {"guests_per_nm2": 4.18, "guests'_spacing_along_their_rows_and_between_those_A": [4.4, 5.5], "doubts": ["Some of these results are doubtful; see the notes after them."], "results": {"r²SCAN": {"specific_resistance_fOhm_m2": 0.522, "conductance_per_fOhm_m2": 0.7156, "perfect_crystal's_ballistic_conductance_per_fOhm_m2": 1.14, "percent_of_channels_reflected": 37.4, "program's_estimate_of_the_k_sum's_error_in_the_conductance_percent": 0.4}, "PBEsol": {"specific_resistance_fOhm_m2": 0.497, "conductance_per_fOhm_m2": 0.7293, "perfect_crystal's_ballistic_conductance_per_fOhm_m2": 1.14, "percent_of_channels_reflected": 36.3, "program's_estimate_of_the_k_sum's_error_in_the_conductance_percent": 0.4}, "LAK": {"specific_resistance_fOhm_m2": 0.553, "conductance_per_fOhm_m2": 0.699, "perfect_crystal's_ballistic_conductance_per_fOhm_m2": 1.14, "percent_of_channels_reflected": 38.7, "program's_estimate_of_the_k_sum's_error_in_the_conductance_percent": 0.4}}, "clean_boundary's_specific_resistance_fOhm_m2": {"r²SCAN": 0.157, "PBEsol": 0.155, "LAK": 0.162}, "added_resistance_fOhm_m2": {"r²SCAN": 0.366, "PBEsol": 0.342, "LAK": 0.391}, "added_as_percent_of_the_clean": {"r²SCAN": 233, "PBEsol": 220, "LAK": 241}, "agreement": "All 3 methods with a value have it raise the resistance, by 220% to 241%.", "in_r²SCAN": {"guest's_neighbours_within_1.25_times_its_shortest_bonds_A": {"Cu": [2.27, 2.28, 2.29, 2.32, 2.38, 2.43, 2.43, 2.47, 2.62]}, "widening_over_the_clean_boundary_A": -0.04, "grains'_slide_from_the_start_A": 0.17, "largest_change_in_a_distance_under_3.5_A_from_the_start_A": 0.19, "guest's_Bader_charge_e": -0.59}, "notes_on_the_results": {"doubts": ["In r²SCAN and PBEsol and LAK this cell or the clean one lacks the second, refined self-consistent run, so their difference is less sure."]}}], "the_boundary": {"about": "In r²SCAN, for the clean boundary in the periodic bicrystal. A bond joins atoms within 3.05 Å. An atom is disturbed if its neighbours lie, as a root mean square, over a tenth of the shortest bond from their places in either grain.", "lattice_constants_A": [3.576, 3.576, 3.576], "energy_J_m2": 0.951, "excess_volume_A3_per_A2": 0.25, "repeat's_area_A2": 23.9, "the_boundary's_plane_is": "no mirror or glide plane", "disturbed_atoms_per_nm2": 41.8, "net_bonds_missing_per_nm2": 16.7, "shortest_distances_A": {"bicrystal": {"Cu–Cu": 2.31}, "bulk": {"Cu–Cu": 2.53}}}, "structure_at_4.18_guests_per_nm2": {"guest's_place_among_the_atoms_between_counted_from_0": 18, "repeat_in_the_plane_A": [[4.1288, 3.8621, 0.0], [-2.0644, 3.8621, 0.0]], "lower_crystal": {"fills_the_heights_below_A": 3.204, "vectors_A": [[-2.0644, 3.8621, 0.0], [-4.1288, -3.8621, 0.0], [0.0, -2.4828, 0.4778]], "atoms_A": [["Cu", -0.819, 3.98, 6.31]]}, "atoms_between_A": [["Cu", 1.245, 3.431, 3.439], ["Cu", -0.821, 4.807, 3.919], ["Cu", -0.824, 2.326, 4.398], ["Cu", 3.306, 3.707, 4.877], ["Cu", 1.241, 5.09, 5.357], ["Cu", 1.24, 2.606, 5.822], ["Cu", -0.82, 3.983, 6.306], ["Cu", 3.3, 5.359, 6.791], ["Cu", 1.243, 6.751, 7.269], ["Cu", 1.246, 4.257, 7.754], ["Cu", 1.235, 1.779, 8.2], ["Cu", -0.827, 3.135, 8.693], ["Cu", 3.3, 4.556, 9.221], ["Cu", 1.243, 5.963, 9.62], ["Cu", 1.182, 3.386, 10.149], ["Cu", -0.856, 4.782, 10.534], ["Cu", -0.75, 2.332, 11.464], ["Cu", 3.244, 3.654, 11.711], ["P", 1.285, 5.084, 11.725], ["Cu", -1.048, 4.783, 12.88], ["Cu", 0.981, 3.375, 13.219], ["Cu", 1.018, 5.965, 13.798], ["Cu", 3.083, 4.563, 14.18], ["Cu", -1.047, 3.149, 14.715], ["Cu", 1.001, 1.788, 15.198], ["Cu", 1.018, 4.261, 15.638], ["Cu", 3.08, 2.894, 16.133], ["Cu", 3.068, 5.366, 16.607], ["Cu", -1.049, 3.992, 17.1], ["Cu", 1.009, 2.614, 17.574], ["Cu", 1.007, 5.097, 18.039], ["Cu", 3.073, 3.717, 18.525], ["Cu", -1.058, 2.335, 19.002], ["Cu", 1.007, 0.958, 19.485], ["Cu", 1.007, 3.443, 19.959], ["Cu", 1.006, 5.921, 20.433], ["Cu", 3.072, 4.542, 20.916]], "upper_crystal": {"fills_the_heights_above_A": 21.152, "vectors_A": [[2.0644, -3.8621, 0.0], [4.1288, 3.8621, 0.0], [0.0, 2.4828, 0.4778]], "atoms_A": [["Cu", 3.071, 3.714, 18.524]]}}, "run_times": ["r²SCAN relaxation between two leads, in our DFT code (67 atoms): 10 s on one H200.", "r²SCAN relaxation of a bicrystal and its third vector, in our DFT code (200 atoms): 24 s on one H100.", "r²SCAN relaxation of a bicrystal and its third vector, in our DFT code (200 atoms): 150 s on 32 vCPUs (Intel Xeon).", "r²SCAN relaxation between two leads, in our DFT code, 2 runs (67 to 268 atoms): 15 to 27 s each on one H100.", "r²SCAN transmission in our DFT code, 3 runs (99 to 396 atoms): 68 to 407 s each on one H100.", "PBEsol transmission in our DFT code (396 atoms): 475 s on one H100.", "LAK transmission in our DFT code, 3 runs (99 to 396 atoms): 88 to 584 s each on one H100.", "PBEsol transmission in our DFT code, 2 runs (99 atoms): 1,162 to 2,897 s each on 32 vCPUs (AMD EPYC).", "r²SCAN relaxation of a bicrystal and its third vector, in our DFT code, 2 runs (50 atoms): 54 to 55 s each on 16 vCPUs (AMD EPYC, Intel Xeon 6975P-C)."]}